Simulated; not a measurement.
{"formula": "Cs2Te3", "space_group": "Cmc2_1", "property": "Seebeck coefficient against doping and temperature", "of": {"carriers": "electrons"}, "method": {"name": "Boltzmann equation at a constant relaxation time, on HSE06's bands with spin–orbit coupling, as our own script fitted them to its levels and r²SCAN's", "program": "The DFT code and BoltzTraP2 26.3.1", "known_error": "In our tests on 16 doped crystals with gaps under 1 eV in r²SCAN, it missed 66 measured coefficients by 20 μV/K in the median, and nine in ten by under 70. Our checks add no k-points between the lines that a note describes, so a value can occasionally be off by several times what they show, above all where many bands cross near an edge, as in a supercell."}, "notes": ["Each mass is that of one parabolic band with as many electrons and the same conductivity or Seebeck coefficient. Those are of the electrons alone, and count the undoped crystal's own among them.", "While one sign of carrier conducts, the coefficient depends on how the relaxation time changes with energy, and not on its length. The second set of values has scattering in proportion to the density of states, which in doped crystals missed measurements by more, nearly always falling short, and sometimes had the wrong sign.", "The highest power factor is sought among the dopings of 10¹⁷ to 10²¹ per cm³ that give the coefficient the carriers' own sign, and leave the Fermi level within 0.5 eV of the gap.", "Doping only moves the Fermi level in the static crystal's bands, which is crude at 10²¹ per cm³. Phonon drag and polarons are left out, and whether the crystal can be so doped or so heated isn't calculated.", "The remaining notes are on the crystal's structure and ground state.", "Without spin–orbit coupling, a narrow gap in r²SCAN+rVV10 of a compound of Sb, Te, Hg or Tl can be too wide as well as too narrow."], "caution": "Some of these results are doubtful; see the notes after them.", "structure": {"cell": {"a": 8.581, "b": 12.132, "c": 8.567}, "sites": [["Cs", "4a", 0, 0.0802, 0], ["Cs", "4a", 0, 0.4095, 0.2168], ["Te", "4a", 0, 0.2808, 0.6539], ["Te", "8b", 0.2495, 0.3326, 0.8516]], "relaxed_in": "r²SCAN+rVV10", "starting_structure": "a calculated one from the Materials Project"}, "values": {"net_doping_per_cm3": [1e+18, 1e+19, 1e+20, 1e+21], "seebeck_coefficient_microvolt_per_K": {"300 K": [-446, -251, -91, -17], "600 K": [-534, -338, -155, -36], "900 K": [-560, -387, -198, -59]}, "seebeck_coefficient_with_scattering_by_density_of_states_microvolt_per_K": {"300 K": [-401, -208, -53, 3], "600 K": [-485, -289, -112, 1], "900 K": [-526, -338, -152, -8]}, "seebeck_coefficient_by_axis_microvolt_per_K": {"a": {"300 K": [-444, -250, -91, -14], "600 K": [-533, -336, -154, -31], "900 K": [-559, -385, -195, -50]}, "b": {"300 K": [null, null, null, null], "600 K": [null, null, null, null], "900 K": [null, null, null, null]}, "c": {"300 K": [-448, -254, null, null], "600 K": [-539, -342, -160, -45], "900 K": [-565, -394, -204, -71]}}, "conductivity_over_relaxation_time_1e18_per_ohm_m_s": {"300 K": [0.075, 0.74, 6.8, 42], "600 K": [0.068, 0.68, 6.3, 41], "900 K": [0.069, 0.62, 5.9, 40]}, "conductivity_over_relaxation_time_by_axis_1e18_per_ohm_m_s": {"a": {"300 K": [0.14, 1.4, 13, 75], "600 K": [0.13, 1.3, 12, 73], "900 K": [0.13, 1.2, 11, 70]}, "b": {"300 K": [null, null, null, null], "600 K": [null, null, null, null], "900 K": [null, null, null, null]}, "c": {"300 K": [0.076, 0.76, null, null], "600 K": [0.071, 0.71, 6.8, 50], "900 K": [0.074, 0.66, 6.4, 49]}}, "undoped_seebeck_coefficient_microvolt_per_K": {"600 K": -678, "900 K": -499}, "undoped_seebeck_coefficient_with_scattering_by_density_of_states_microvolt_per_K": {"600 K": -911, "900 K": -617}, "undoped_seebeck_coefficient_by_axis_microvolt_per_K": {"a": {"600 K": -706, "900 K": -512}, "b": {"600 K": null, "900 K": null}, "c": {"600 K": -650, "900 K": -492}}, "undoped_conductivity_over_relaxation_time_1e18_per_ohm_m_s": {"600 K": 0.00043, "900 K": 0.023}, "undoped_conductivity_over_relaxation_time_by_axis_1e18_per_ohm_m_s": {"a": {"600 K": 0.0008, "900 K": 0.042}, "b": {"600 K": null, "900 K": null}, "c": {"600 K": 0.00046, "900 K": 0.025}}, "undoped_carriers_of_each_sign_per_cm3": {"600 K": 5500000000000000.0, "900 K": 3.2e+17}, "fermi_level_above_the_conduction_band_bottom_eV": {"300 K": [-0.07, -0.01, 0.1, 0.45], "600 K": [-0.2, -0.07, 0.08, 0.44], "900 K": [-0.34, -0.16, 0.04, 0.42]}, "conductivity_mass_in_electron_masses": {"300 K": [0.38, 0.38, 0.41, 0.67], "600 K": [0.41, 0.42, 0.45, 0.68], "900 K": [0.46, 0.46, 0.48, 0.71]}, "seebeck_mass_in_electron_masses": {"300 K": [0.69, 0.69, 0.7, 0.55], "600 K": [0.69, 0.69, 0.69, 0.6], "900 K": [0.68, 0.68, 0.68, 0.66]}, "highest_power_factor_over_relaxation_time_1e10_W_per_m_K2_s": {"300 K": 6.1, "600 K": 15, "900 K": 24}, "doping_at_that_power_factor_per_cm3": {"300 K": 4e+19, "600 K": 1e+20, "900 K": 2e+20}, "seebeck_coefficient_at_that_power_factor_microvolt_per_K": {"300 K": -143, "600 K": -150, "900 K": -160}, "gap_of_these_bands_eV": 1.08}, "ground_state": {"method": "r²SCAN+rVV10", "program": "dft", "energy_above_hull_meV_per_atom": 0, "magnetic_order": "none"}, "notes_on_the_results": {"notes": ["The bands are r²SCAN's, corrected by a fit to HSE06's own levels at 35 k-points. Near the edges the fit misses a point that is left out of it by about 6 meV, on average.", "The bands have a gap of 1.08 eV, against a gap of 0.74 eV in r²SCAN with spin–orbit coupling.", "Within 0.3 eV of their bottom, the conduction bands have minima at the zone-boundary point k = (0, 1, 0) (one valley). Here k is in the reciprocal axes of the conventional cell. Valleys with a barrier of under 15 meV between them count as one. Where two bands cross, the interpolation can make the crossing look like a valley.", "The sums count the calculated bands' states within 1.2 eV of the band edges, with BoltzTraP2's limit on the Fermi function's argument (fd._FD_XMAX) set to 60. For the second set, our script finds the mean squared velocity at each energy in bins of 0.005 meV, on up to eight randomly shifted k-meshes.", "BoltzTraP2 interpolated the bands from 513 k-points that symmetry leaves distinct, and misses further points near the edges by about 1 meV. The crystal's lattice planes lie up to 8.6 Å apart, so each k-point near a band edge was put on a line of 12 across the zone, at right angles to those planes. As a check, the sums were repeated with lines of half as many, and with a Fourier series that is smoother from one line to the next, each time with other random shifts. That changes the given tables of Seebeck coefficients and conductivities by 5% or less, with a coefficient's size taken as at least 86 μV/K and at most 500. Any that it changes by over 5%, or doesn't give, is null, as is an axis's coefficient wherever its conductivity is. So is any mass or power factor that rests on one, or itself changes by over 10%, or whose best doping isn't settled. The values along an axis are null wherever it conducts under 2% as well as the best, since the fit's errors of a few meV can exceed the bands' own dispersion along it.", "The undoped crystal's own electrons and holes change the coefficient by 10 μV/K or more up to 10¹⁸ per cm³ at 900 K, and the second set's often at heavier doping and lower temperature too. Those values hang on the gap, and on giving electrons and holes the same relaxation time.", "The undoped values hang on the gap, and the coefficient above all on the assumption that electrons and holes have the same relaxation time. At 600 K they hold only for a perfect crystal, since a real one's defects can outnumber so few carriers. At 300 K so few carriers cross the gap that they aren't given.", "The values without an axis are for grains of all orientations side by side. It can conduct under 5% as well along b as it does at best, so the coefficient there is of little use, and a few carriers of the other sign can set it."]}, "run_times": {"this_property": ["r²SCAN single point, 2 runs (10 atoms): 14 s (3×3×3 k-mesh) and 29 s (90 k-points) on 4 vCPUs (AMD EPYC).", "r²SCAN single point with band energies (10 atoms, 60 k-points, bands at 78 k-points): 23 s on 16 vCPUs (AMD EPYC).", "r²SCAN single point with band energies (10 atoms, 60 k-points, bands at 17 k-points): 37 s on 4 vCPUs (AMD EPYC).", "r²SCAN+SOC single point with band energies, 11 runs (10 atoms, 48 k-points): from 15 s (bands at 5 k-points) to 3.5 min (bands at 79 k-points) on 16 vCPUs, summing to 16 min.", "Gaussian-process model of a hybrid's correction to the bands, 3 runs: 3 s each on 4 vCPUs (AMD EPYC), summing to 9 s.", "HSE06+SOC single point with band energies, 2 runs (10 atoms, 8 k-points, light settings): 5.4 min (bands at 12 k-points) and 10 min (bands at 18 k-points) on 16 vCPUs (AMD EPYC).", "BoltzTraP2, band interpolation and Boltzmann transport, 3 runs (10 atoms, 16 bands): from 13 s (513 irreducible k-points) to 14 s (426 irreducible k-points) on 4 vCPUs (AMD EPYC), summing to 40 s.", "BoltzTraP2, band interpolation and search for valleys (10 atoms, 16 bands, 283 irreducible k-points): 2 s on 4 vCPUs (AMD EPYC).", "Together these used 8.8 vCPU-hours."]}}